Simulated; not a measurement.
{"formula": "(H3O)2MgZr2(SO4)6·2H2O", "space_group": "P1", "property": "spin–orbit splittings at the band edges", "method": {"name": "r²SCAN with spin–orbit coupling", "program": "dft", "known_error": "In our tests on 11 semiconductors with no atom heavier than tellurium, r²SCAN's split-off energies were typically 5% under the measured ones (in Carrier and Wei, arXiv:cond-mat/0403409), while its gaps are usually too narrow, and its spin splittings have had only one test against measurement (Sakano et al., arXiv:1205.3005)."}, "notes": ["The bands, and so the gap, were made self-consistent with spin–orbit coupling, with no atom moved.", "Coordinates of k are in the reciprocal axes of the conventional cell.", "The remaining notes are on the crystal's structure and ground state.", "The gap in r²SCAN+rVV10 is typically 20 to 30% too narrow, by our tests."], "caution": "The crystal's structure or ground state is in some doubt; see the notes after the results.", "structure": {"cell": {"a": 5.054, "b": 8.298, "c": 12.719, "alpha": 92.51, "beta": 91.53, "gamma": 95.56}, "sites": [["Mg", "1a", 0.0474, -0.0027, 0.0048], ["Zr", "1a", 0.1385, 0.4199, 0.9739], ["Zr", "1a", 0.6826, 0.1692, 0.6234], ["H", "1a", 0.033, 0.6349, 0.6283], ["H", "1a", 0.1089, 0.0767, 0.3485], ["H", "1a", 0.1308, 0.9337, 0.2545], ["H", "1a", 0.2632, 0.9079, 0.3727], ["H", "1a", 0.2867, 0.7082, 0.6849], ["H", "1a", 0.5182, 0.5108, 0.3904], ["H", "1a", 0.5516, 0.5944, 0.2773], ["H", "1a", 0.643, 0.4146, 0.2875], ["H", "1a", 0.5717, 0.8357, 0.9765], ["H", "1a", 0.716, 0.8261, 0.8719], ["S", "1a", 0.1869, 0.329, 0.4779], ["S", "1a", 0.2019, 0.0773, 0.8042], ["S", "1a", 0.1843, 0.6906, 0.1197], ["S", "1a", 0.5915, 0.216, 0.1075], ["S", "1a", 0.6512, 0.8656, 0.5147], ["S", "1a", 0.6362, 0.5135, 0.7993], ["O", "1a", 0.0263, 0.8309, 0.1196], ["O", "1a", 0.0071, 0.534, 0.1195], ["O", "1a", 0.1306, 0.1836, 0.8984], ["O", "1a", 0.1267, 0.2544, 0.373], ["O", "1a", 0.1125, 0.9552, 0.3296], ["O", "1a", 0.1807, 0.9169, 0.8455], ["O", "1a", 0.1601, 0.6135, 0.6827], ["O", "1a", 0.324, 0.4901, 0.4737], ["O", "1a", 0.3791, 0.7089, 0.2051], ["O", "1a", 0.4209, 0.0674, 0.0755], ["O", "1a", 0.3093, 0.6716, 0.013], ["O", "1a", 0.3612, 0.222, 0.5375], ["O", "1a", 0.4699, 0.1325, 0.7722], ["O", "1a", 0.4682, 0.3571, 0.0632], ["O", "1a", 0.4638, 0.8291, 0.4257], ["O", "1a", 0.6384, 0.5223, 0.3251], ["O", "1a", 0.3786, 0.4589, 0.8475], ["O", "1a", 0.6289, 0.2377, 0.2201], ["O", "1a", 0.5093, 0.9219, 0.6127], ["O", "1a", 0.6572, 0.6813, 0.7774], ["O", "1a", 0.716, 0.8898, 0.9388], ["O", "1a", 0.6794, 0.407, 0.7085], ["O", "1a", 0.8587, 0.2115, 0.0557], ["O", "1a", 0.8192, 0.0263, 0.4989], ["O", "1a", 0.8112, 0.7367, 0.533], ["O", "1a", 0.8375, 0.4831, 0.8859], ["O", "1a", 0.9434, 0.3339, 0.5409], ["O", "1a", 1.0085, 0.099, 0.7187]], "relaxed_in": "r²SCAN+rVV10", "starting_structure": "a calculated one from the Alexandria database"}, "values": {"r²SCAN_gap_without_the_coupling_eV": 2.98, "r²SCAN_gap_with_the_coupling_eV": 2.96, "valence_top_at": "zone-boundary point k = (0, 0.5, 0)", "conduction_bottom_at": "near k = (0.17, 0, −0.5)", "valence_spin_splitting_meV": 0, "valence_spin_splitting_coefficient_α_eV_Å": "under 0.05", "conduction_spin_splitting_meV": 39}, "ground_state": {"method": "r²SCAN+rVV10", "program": "dft", "energy_above_hull_meV_per_atom": 54, "magnetic_order": "none"}, "notes_on_the_results": {"notes": ["Without the coupling, neither edge is a threefold level that lies clear of the other bands, so no split-off energy is given.", "Spins at the valence edge: the band's two branches lie within 1 meV of each other. Near the zone-boundary point k = (0, 0.5, 0) they have no splitting that is linear in k, or one with a coefficient under 0.05 eV Å.", "Spins at the conduction edge: the band's two branches lie 39 meV apart, with their spins roughly along [3 0 1]. The edge is a valley away from the k-points at which time reversal makes them meet, so it has no linear coefficient. Of such points the band comes nearest to the edge at the zone-boundary point k = (0, 0, 0.5), 21 meV higher, near which its branches part by 2αk, with α of 0.15 eV Å along [1 0 0] and next to nothing across it.", "The remaining notes are on the crystal's structure and ground state.", "The crystal's relaxation moved far from the starting structure.", "Another structure of this formula, one from the Materials Project in space group P1 too but with its atoms arranged differently, lies 18 meV per atom below the crystal."]}, "run_times": {"this_property": ["r²SCAN single point, 2 runs (47 atoms): 15 s (24 k-points) and 32 s (96 k-points) on 16 vCPUs.", "r²SCAN single point with band energies, 2 runs (47 atoms, 24 k-points): 34 s (bands at 23 k-points) and 75 s (bands at 77 k-points) on 16 vCPUs (Intel Xeon).", "r²SCAN+SOC single point with band energies (47 atoms, 24 k-points, with a search for the band edges over many further k-points): 3.4 min on 16 vCPUs (Intel Xeon).", "Together these used 97 vCPU-minutes."]}}